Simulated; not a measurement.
{"formula": "Mg8In", "space_group": "I4/mmm", "property": "plasma frequency and Fermi velocity", "method": {"name": "r²SCAN", "program": "The DFT code and BoltzTraP2 26.3.1", "known_error": "In our tests on 28 metals, its plasma frequencies missed the measured ones by 13% in the median and were mostly too high, most of all in the magnets Fe and FeSn, at 1.7 and 2.6 times the measured."}, "notes": ["BoltzTraP2 interpolated the bands from 1595 irreducible k-points. The sums over the Fermi surface are at 300 K, without spin–orbit coupling. The plasma frequency is Drude's, unscreened. All electrons are taken to have one mean free path λ, which isn't calculated. Correlations that make electrons heavier are left out."], "structure": {"cell": {"a": 9.488, "c": 4.496}, "sites": [["Mg", "8h", 0.3346, 0.3346, 0], ["Mg", "8i", 0.3318, 0, 0], ["In", "2a", 0, 0, 0]], "relaxed_in": "r²SCAN", "starting_structure": "a calculated one from the Alexandria database"}, "values": {"plasma_frequency_eV": 6.71, "rms_fermi_velocity_1e5_m_per_s": 10.3, "resistivity_times_mean_free_path_1e-16_ohm_m2": 12.1, "lowest_plasma_frequency_eV": 6.58, "highest_plasma_frequency_eV": 6.96, "resistivity_times_mean_free_path_along_best_axis_1e-16_ohm_m2": 11.4, "resistivity_times_mean_free_path_along_worst_axis_1e-16_ohm_m2": 12.5}, "ground_state": {"method": "r²SCAN", "program": "dft", "energy_above_hull_meV_per_atom": 10, "magnetic_order": "none"}, "notes_on_the_results": {"notes": ["The plasma frequency is 6.58 eV in the ab plane and 6.96 along c, with a root mean square of 6.71. On their own k-mesh, these sums have 0.36 states per eV and atom at the Fermi level.", "The resistivity times λ is 12.5 × 10⁻¹⁶ Ω m² in the ab plane and 11.4 along c, with a harmonic mean of 12.1."]}, "run_times": {"this_property": ["r²SCAN single point with band energies (9 atoms, 320 k-points, bands at 48 k-points): 9 s on 4 vCPUs (AMD EPYC).", "r²SCAN single point with band energies, 8 runs (9 atoms, 320 k-points): from 8 s (bands at 110 k-points) to 32 s (bands at 1,595 k-points) on 16 vCPUs (AMD EPYC), summing to 2.1 min.", "BoltzTraP2, band interpolation and Boltzmann transport, 5 runs (9 atoms, 8 bands): from 18 s (692 irreducible k-points) to 35 s (1,595 irreducible k-points) on 4 vCPUs (Intel Xeon), summing to 1.9 min.", "Together these used 41 vCPU-minutes."]}}